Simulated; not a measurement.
{"formula": "CuSnIrS4", "space_group": "Imma", "property": "relaxed structure and formation energy", "method": {"name": "r²SCAN", "program": "dft", "known_error": "On compounds other than oxides and halides in our tests, it missed measured formation enthalpies by 0.06 eV per atom and volumes by 1.6% on average. Its competing phases and elements may have used any of our builds. Put on one zero, their energies agreed within 0.13 meV per atom in nine of ten, but about one magnetic run in fifty ended in another state."}, "notes": ["A learned potential took the relaxation's first steps, and DFT finished it. No distortion of lower symmetry was looked for, except any that an order of spins or orbitals brings, so the crystal may be unstable against one.", "The values with spin–orbit coupling rest on a further run, with no atom moved. All the others leave it out.", "The hull is built from a list of measured and predicted phases of these elements, in the same method. Most of those were relaxed by a learned potential and then loosely by DFT, which in a few left the potential's cell as it was.", "In our tests the cohesive energies of 22 transition metals missed by 0.4 eV per atom on average, and a compound carries its elements' errors in proportion.", "A label such as S1 counts that element's sites, in the structure's order.", "Our list of phases has no other structure of this formula, so none was compared.", "r²SCAN puts Cu's and Ag's filled d levels too high, so such a compound's gap is typically 0.6 to 1.1 eV too narrow, and can close."], "structure": {"cell": {"a": 7.199, "b": 7.225, "c": 10.12}, "sites": [["Cu", "4e", 0, 0.25, 0.6223], ["Sn", "4c", 0.25, 0.25, 0.25], ["Ir", "4a", 0, 0, 0], ["S", "8h", 0, 0.0011, 0.7647], ["S", "8i", 0.2207, 0.25, 0.0003]], "relaxed_in": "r²SCAN", "before_relaxation": {"source": "a calculated one from the Alexandria database", "space_group": "Imma", "cell": {"a": 7.257, "b": 7.29, "c": 10.21}, "sites": [["Cu", "4e", 0, 0.25, 0.6239], ["Sn", "4c", 0.25, 0.25, 0.25], ["Ir", "4a", 0, 0, 0], ["S", "8h", 0, 0.0015, 0.7659], ["S", "8i", 0.2187, 0.25, 0]]}}, "values": {"formation_energy_eV_per_atom": -0.551, "energy_above_hull_meV_per_atom": 0, "cohesive_energy_eV_per_atom": 4.28, "band_gap_eV": 0.92, "gap_is_direct": false, "least_direct_gap_eV": 0.97, "density_g_per_cm3": 6.34, "volume_Å3_per_atom": 18.8, "magnetic_order": "none", "formation_energy_with_spin_orbit_eV_per_atom": -0.55, "band_gap_with_spin_orbit_eV": 0.94, "least_direct_gap_with_spin_orbit_eV": 0.98, "dimensions_of_bonding": 3, "is_polar": false, "nearest_neighbours_Å": {"Cu–S": 2.3, "Ir–S": 2.38, "Sn–S": 2.54}, "neighbours": {"Cu": "4 S (2 at 2.30 and 2 at 2.36 Å) [CuS₄ tetrahedron, angles 103 to 117°]", "Sn": "6 S (2 at 2.54 and 4 at 2.56 Å) [SnS₆ octahedron, angles 83 to 97°]", "Ir": "6 S (2 at 2.38 and 4 at 2.41 Å) [IrS₆ octahedron, angles 83 to 97°]", "S1": "1 Cu at 2.30 Å, 1 Ir at 2.38 Å and 2 Sn at 2.56 Å", "S2": "1 Cu at 2.36 Å, 2 Ir at 2.41 Å and 1 Sn at 2.54 Å"}, "shortest_distances_of_other_pairs_Å": {"Sn–Ir": 3.59, "Sn–Sn": 3.6, "Ir–Ir": 3.61}, "lowest_mixture_of_other_formulas": [{"formula": "SnIr2S5", "space_group": "P2/m", "share_of_atoms": 0.54, "formation_energy_eV_per_atom": -0.549, "structure_is_by_analogy": true}, {"formula": "Cu3SnS4", "space_group": "I-42m", "share_of_atoms": 0.381, "formation_energy_eV_per_atom": -0.435, "structure_is_from": "Alexandria"}, {"formula": "SnS2", "space_group": "P-3m1", "share_of_atoms": 0.048, "formation_energy_eV_per_atom": -0.492, "structure_is_from": "the Materials Project"}, {"formula": "Sn3Ir2S3", "space_group": "R-3", "share_of_atoms": 0.032, "formation_energy_eV_per_atom": -0.557, "structure_is_from": "Alexandria"}], "energy_above_that_mixture_meV_per_atom": -48}, "notes_on_the_results": {"notes": ["Through its 4 S, Cu shares corners with 6 Sn and 6 Ir. Through its 6 S, Sn shares edges with 2 Sn and 4 Ir, and corners with 6 Cu. Through its 6 S, Ir shares edges with 4 Sn and 2 Ir, and corners with 6 Cu.", "The formation energy is relative to fcc Cu, grey Sn, fcc Ir and orthorhombic S₈.", "The relaxed crystal is itself among the listed phases, one from Alexandria.", "No moments survive from a start with parallel spins.", "The band gap is indirect, from a point near k = (0, 0, 0.29) to Γ. At their nearest, the two edges' k-points lie 0.18 Å⁻¹ apart. The least direct gap lies at Γ. Here k is in the reciprocal axes of the conventional cell."]}, "run_times": {"relaxation_and_ground_state": ["The learned potential PET-MAD, first guess at the structure, which DFT may not use (14 atoms): 18 s on 4 vCPUs (AMD EPYC).", "r²SCAN single point, 4 runs (14 atoms): from 13 s (48 k-points) to 21 s (6×6×6 k-mesh) on 4 vCPUs (AMD EPYC), summing to 69 s.", "r²SCAN relaxation (14 atoms, 72 k-points, 6 steps): 11 s on 16 vCPUs (AMD EPYC).", "r²SCAN single point with band energies (14 atoms, 108 k-points, bands at 96 k-points): 10 s on 16 vCPUs (AMD EPYC).", "r²SCAN single point with band energies (14 atoms, 108 k-points, bands at 11 k-points): 15 s on 4 vCPUs (AMD EPYC).", "r²SCAN+SOC single point with band energies (14 atoms, 48 k-points, bands at 11 k-points): 13 s on 16 vCPUs (AMD EPYC).", "Together these used 16 vCPU-minutes."]}}